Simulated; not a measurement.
{"formula": "BiAuO2", "space_group": "P6_3/mmc", "property": "refractive index and optical absorption", "method": {"name": "r²SCAN by independent particles, moved to HSE06's gap, without excitons, local fields, phonons or spin–orbit coupling", "program": "dft", "known_error": "In our tests on 54 crystals with direct gaps over 1.2 eV, it missed the refractive index measured below the gap by 3% on average, while Abbe numbers were about a quarter too high, and absorption near the edge was often only half the measured."}, "notes": ["If p, d or f levels of Bi and Au form a band edge, spin–orbit coupling mixes them, which can brighten a weak or forbidden transition, though not one that parity forbids, and can shrink the spread between polarisations.", "The onsets share the error of HSE06's gap. In our tests on 56 compounds of Tl, Pb or Bi, HSE06 without spin–orbit coupling missed the measured gap by 0.5 eV on average, and was usually too wide.", "Coordinates of k are in the reciprocal axes of the conventional cell.", "The remaining notes are on the crystal's structure and ground state.", "With spin–orbit coupling a gap in r²SCAN is usually too narrow, so it needn't be nearer the real one than the gap without."], "caution": "Some of these results are doubtful; see the notes after them.", "structure": {"cell": {"a": 3.736, "c": 12.194}, "sites": [["Bi", "2a", 0, 0, 0], ["Au", "2c", "1/3", "2/3", 0.25], ["O", "4f", "1/3", "2/3", 0.085]], "relaxed_in": "r²SCAN", "starting_structure": "a calculated one from the Alexandria database"}, "values": {"refractive_index_at_long_wavelengths": 2.45, "electronic_permittivity": 5.98, "refractive_index_at_589_nm": 2.6, "refractive_index_at_589_nm_by_polarisation": {"across c": 2.68, "along c": 2.46}, "birefringence_at_long_wavelengths": 0.149, "birefringence_at_589_nm": 0.22, "abbe_number": null, "onset_of_direct_absorption_at_1_per_μm_eV": 2.79, "onset_above_band_gap_eV": 1.35, "onset_of_direct_absorption_at_10_per_μm_eV": 3.27, "direct_absorption_at_589_nm_per_μm": 0, "efficiency_of_an_ideal_solar_cell_0.5_μm_thick_by_direct_absorption_percent": 3.6}, "ground_state": {"method": "r²SCAN", "program": "dft", "energy_above_hull_meV_per_atom": 140, "magnetic_order": "none"}, "notes_on_the_results": {"notes": ["Every transition is moved up by 0.75 eV, which makes the least direct gap 2.60 eV, as in HSE06. The band gap in HSE06 is 1.44 eV, and without phonons nothing is absorbed between the two.", "The transition across r²SCAN's least direct gap, at a point near k = (0.45, 0, 0), is weak: its Kane energy 2|p|²/m is 0.09 eV, as a mean over polarisations (0.00 across c and 0.27 along c). The first transition at that point whose mean Kane energy is 1 eV or more lies 0.68 eV higher.", "Some polarisation reaches 1 per μm at 2.61 eV, and at 2.81 eV all of them do, a spread of 0.20 eV. By axis, it is first reached at 2.81 eV across c and 2.61 eV along c. In between, the strongest absorption falls back to 1.6 per μm, at 2.80 eV.", "Up to 10 eV, the mean ε₂, smoothed by 0.1 eV, has peaks of 8.6 at 5.0 eV and 8.5 at 6.2 eV.", "The mean index rises by 0.1622 from 656 to 486 nm, for an Abbe number of 9.9, which doesn't count, since the crystal absorbs at or near those wavelengths.", "Sunlight (AM1.5G) offers 31.4 mA/cm² above the band gap of 1.44 eV, of which a film 500 nm thick on a mirror, with no reflection at its front, absorbs 3.6 by direct transitions. With only the radiative loss of a perfect absorber with that gap, a film's efficiency would be 3.6%. With so indirect a gap a real film also absorbs with a phonon's help, as silicon does, and could be far more efficient.", "Spin–orbit coupling, which is left out, narrows the least direct gap by 0.38 eV, and may move the onsets by as much. A solar cell's efficiency could be far from this one.", "The remaining notes are on the crystal's structure and ground state.", "Another structure of this formula, one from the Materials Project in space group P2_1/m, lies 92 meV per atom below the crystal.", "In our tests on compounds of Rh, Ir, Pd, Pt or Au with oxygen or a halogen, so narrow a gap in r²SCAN was typically 45 to 65% narrower than HSE06's, which may itself be too wide."]}, "run_times": {"this_property": ["HSE06 single point with band energies (8 atoms, 147 k-points, bands at 5 k-points): 35 s on 16 vCPUs (Intel Xeon).", "r²SCAN single point with independent-particle optics (8 atoms, 300 k-points, 76 bands, k·p interpolation between the k-points): 41 s on 4 vCPUs (Intel Xeon).", "r²SCAN single point with independent-particle optics (8 atoms, 300 k-points, 1 k-point for the optics, 14 empty bands): 11 s on 4 vCPUs (Intel Xeon).", "Together these used 13 vCPU-minutes."]}}